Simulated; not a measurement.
{"formula": "Y12Rh6In", "space_group": "Im-3", "property": "electric field gradients and quadrupole couplings", "method": {"name": "r²SCAN", "program": "dft", "known_error": "In our tests on 74 crystals, 83 quadrupole couplings of various elements lay typically 10% from the measured ones, and within 25% four times in five, though small ones can be far off."}, "notes": ["The gradients are for atoms at rest. Vzz is the tensor's principal value of largest size.", "Spin–orbit coupling is left out, which can move the gradients at and beside In. In our tests it moved some heavy elements' by next to nothing, and Bi's in Bi₂Se₃ by over half."], "caution": "Some of these results are doubtful; see the notes after them.", "structure": {"cell": {"a": 9.897}, "sites": [["Y", "24g", 0, 0.1923, 0.3007], ["Rh", "12e", 0.1261, 0, 0.5], ["In", "2a", 0, 0, 0]], "relaxed_in": "r²SCAN", "starting_structure": "a calculated one from the Alexandria database"}, "values": {"sites": {"Y": {"Vzz_1e21_V_per_m2": 3.81, "asymmetry": 0.68}, "Rh": {"Vzz_1e21_V_per_m2": -6.49, "asymmetry": 0.68, "Vzz_axis": "along ⟨100⟩"}, "In": {"Vzz_1e21_V_per_m2": 0.0}}}, "ground_state": {"method": "r²SCAN", "program": "dft", "energy_above_hull_meV_per_atom": 69, "magnetic_order": "none"}, "notes_on_the_results": {"notes": ["By Löwdin's projections, Rh's d orbitals hold 8.47 electrons, and dxy + dx²−y² − (dxz + dyz)/2 − dz² is +0.02, with z along the axis of Vzz. These counts move charge from anions to cations, so they compare only between sites with like neighbours, and to about 0.03 electron. A positive imbalance makes Vzz more positive, but uneven p orbitals, which aren't counted, often outweigh it.", "At Y, a coarser mesh of k-points may change the gradient by up to a quarter, or by 0.04 × 10²¹ V/m² where it is small."]}, "run_times": {"this_property": ["r²SCAN single point with electric field gradients, 2 runs (19 atoms): 14 s (6×6×6 k-mesh) and 18 s (8×8×8 k-mesh) on 16 vCPUs (Intel Xeon).", "r²SCAN single point (19 atoms, 6×6×6 k-mesh): 19 s on 16 vCPUs (Intel Xeon).", "Together these used 14 vCPU-minutes."]}}